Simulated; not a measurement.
{"title": "SiCl₂(g) → SiCl₂*, at the two atoms of one dimer (bare Si and bare Si) on otherwise H-covered Si(001)-2×1", "sort": "addition to dangling bonds", "process": "epitaxy on Si from the vapour, or its doping, pretreatment or contamination", "equation": "SiCl₂(g) → SiCl₂*", "surface": "H-covered Si(001)-2×1: rows of dimers, eight to a cell. Each dangling bond bears H, except at the reacting site. The site is the two atoms of one dimer (Si and Si), which are bare. What it costs to uncover a site isn't counted. In the equation, * marks a group on the surface.", "molecules": ["dichlorosilylene"], "series": [{"series": "addition to dangling bonds, as the reaction changes (crystal: Si; face: (001)-2×1; cover of the other sites: H; at the two atoms of one dimer (bare Si and bare Si))", "what_changes": "the reaction", "here": "SiCl₂(g) → SiCl₂*"}, {"series": "addition to dangling bonds, as the cover of the other sites changes (reaction: SiCl₂(g) → SiCl₂*; crystal: Si; face: (001)-2×1; at the two atoms of one dimer (bare Si and bare Si))", "what_changes": "the cover of the other sites", "here": "H"}, {"series": "addition to dangling bonds, as the crystal changes (reaction: SiCl₂(g) → SiCl₂*; face: (001)-2×1; cover of the other sites: H; site: the two atoms of one dimer)", "what_changes": "the crystal", "here": "Si, at the two atoms of one dimer (bare Si and bare Si)"}, {"series": "addition to dangling bonds, as the face changes (reaction: SiCl₂(g) → SiCl₂*; crystal: Si; cover of the other sites: H)", "what_changes": "the face", "here": "(001)-2×1, at the two atoms of one dimer (bare Si and bare Si)"}, {"series": "addition to dangling bonds, as the site's atoms change (reaction: SiCl₂(g) → SiCl₂*; crystal: Si; face: (001)-2×1; cover of the other sites: H; site: the two atoms of one dimer)", "what_changes": "the site's atoms", "here": "at the two atoms of one dimer (bare Si and bare Si)"}], "method": {"slab": "The slab has 7 atomic layers, and was built at the bulk's r²SCAN+rVV10 lattice constants. Its lowest two layers are held, as is the underside's ending of H. The top's reconstruction and cover were chosen, and weren't tested against others. For this record DFT relaxed all but the 64 held atoms of the slab's 158 (Si₁₁₂H₄₆), in a periodic cell of 15.37 by 15.37 Å at 90° (2.36 nm²) that is 27.5 Å high.", "dft": "Plane-wave PAW DFT in our DFT code, with a cutoff of 510 eV (around which the plane waves fade out), the single k-point (0.25, 0.25), Gaussian smearing of 0.02 eV and a dipole correction. Each gas is one molecule in a box, at the same cutoff. Structures were converged on r²SCAN+rVV10's own forces, to 0.03 eV/Å unless a doubt says otherwise, by our optimiser, in which a learned potential only chooses the next point. Each energy is then a single point with a search for lower electronic states, magnetic ones included. The values in HSE06-D3(BJ), rev-vdW-DF2 and RPBE are such single points on r²SCAN+rVV10's structures, and not those methods' own minima or saddles. RPBE has no dispersion term, so can put a state that dispersion binds, as it does a large adsorbed molecule, far too high.", "search": "Paths were searched with the potential PET-MAD (PET-MAD-S 1.6, learned from r²SCAN without spin), with D3(BJ) added. From 1 choice of reacting atoms it relaxed 96 poses with the bonds half made, tried to climb from 2 of them to saddles, and drove the bonds from 10 other starts, and found 9 paths, repeats included. 3 of the lowest paths were then tried in DFT. The record gives one that runs downhill from the gas if there is one, and otherwise the lowest, preferring those without side reactions. Each saddle has a negative curvature in DFT, and was followed down on both sides. A lower path, or another reaction altogether, may exist. Any barrier between the gas and the path's start wasn't searched for in DFT.", "clusters": "A value “on a cluster” is the slab's in HSE06-D3(BJ), plus the named method's less HSE06-D3(BJ)'s on H12Cl2Si10, which is cut from each structure around the reacting atoms, with H on its 12 cut bonds. A gas is its own cluster. Those runs are our DFT code's, all-electron and scalar-relativistic, with the functionals in x2c-TZVPPall with added diffuse functions, and with no counterpoise correction. CCSD(T) is on restricted Hartree–Fock orbitals, with a frozen core and frozen natural orbitals, in x2c-TZVPPall, and MP2 adds the step to x2c-QZVPPall with diffuse functions, without extrapolating. Whatever the cluster leaves out, such as most of a molecule's binding by dispersion, stays the hybrid's. As a test of the cut, the change from r²SCAN+rVV10 to HSE06-D3(BJ) in the reaction energy differs by 0.01 eV between cluster and slab, or 0% of that value.", "zero_point_terms": "They are harmonic, from the vibrations of 9 atoms at and around the reacting bonds, with all the others held. Each is for r²SCAN+rVV10's own states, and needn't suit a method whose value is between others.", "warnings": "The optimiser's points go through the program's interface for dynamics, which can warn of a trajectory's energy whenever the search jumps to an unrelated structure. A real change of electronic state at a given structure shows against its single point, and is then listed as a doubt."}, "known_errors": ["This sort of step missed our check against measurements. Against the measured activation energy of acetylene's sticking on Si(001), with zero-point terms added and the lowest of our mechanisms, r²SCAN+rVV10 was 0.50 eV too low (311% of its size). On the same structures the error was 0.48 eV (302%) in HSE06-D3(BJ), 0.41 eV (255%) in rev-vdW-DF2, 0.01 eV (6%) in RPBE. An apparent activation energy of sticking is only a rough measure of the saddle's energy from the gas.", "In 94 random steps of this kind, a second search with two to four times the tries found a path more than 0.1 eV lower, or one with no barrier, in 6, where barriers averaged 1.0 eV. Six slower ones hadn't ended, and neither search can find a mechanism that wasn't among its routes.", "On our structures, mostly of non-metals, VASP's single points repeated 133 of r²SCAN+rVV10's barriers to 0.008 eV on average (1% of their mean size), and 159 reaction energies to 0.012 eV (1%). A finer k-mesh moved such values by under 0.01 eV on average (under 1%), and by 0.17 eV at most.", "Energies are electronic ones, extrapolated to no smearing, with no zero-point, thermal or entropy terms and no spin–orbit coupling. They hold for this slab and coverage, and the slab's size wasn't varied for this case."], "doubts": ["Some of these results are doubtful; see the notes after them."], "reacting_bonds": {"site_and_mechanism": "the Si atom bridges the two sites", "bonds_to_form": ["Si159–Si11", "Si159–Si12"]}, "outcome": "One saddle was found on the path.", "values": [{"quantity": "barrier", "definition": "The energy of the saddle less that of the path's start.", "eV": null, "withheld_because": ["In the path's start a Cl of the gas has partly passed to the surface, so this rise includes its return."]}, {"quantity": "saddle's energy from the gas", "definition": "The energy of the saddle less that of the reactants apart. It's negative where the saddle lies below the gas's level.", "eV": {"r²SCAN+rVV10": -1.33, "CCSD(T) on a cluster": -1.04, "HSE06-D3(BJ)": -1.36, "rev-vdW-DF2": -1.12, "RPBE": -0.57, "ωB97M-V on a cluster": -1.01}, "agreement": "The slab's 3 methods with dispersion agree on the sign, and span 0.24 eV, or 18% of r²SCAN+rVV10's value. RPBE, without dispersion, has the same sign as r²SCAN+rVV10.", "zero_point_term_to_add_eV": {"r²SCAN+rVV10": 0.03}}, {"quantity": "reverse barrier", "definition": "The energy of the saddle less that of the path's end.", "eV": {"r²SCAN+rVV10": 1.51, "CCSD(T) on a cluster": 1.59, "HSE06-D3(BJ)": 1.5, "rev-vdW-DF2": 1.26, "RPBE": 1.28, "ωB97M-V on a cluster": 1.49}, "agreement": "The slab's 3 methods with dispersion span 0.25 eV, or 17% of r²SCAN+rVV10's value.", "zero_point_term_to_add_eV": {"r²SCAN+rVV10": -0.03}}, {"quantity": "adsorption energy, with a bond of the step's already formed", "definition": "The energy of the path's start less that of the reactants apart. In that state Si11–Si159 formed already, so the step has begun. Only places near the reacting sites were searched. In that state Si159–Cl161 is already 31% longer than in the gas, so the molecule is partly split, and a whole one may bind far less.", "eV": {"r²SCAN+rVV10": -2.08, "CCSD(T) on a cluster": -2.04, "HSE06-D3(BJ)": -2.25, "rev-vdW-DF2": -1.89, "RPBE": -1.31, "ωB97M-V on a cluster": -2.09}, "agreement": "The slab's 3 methods with dispersion agree on the sign, and span 0.36 eV, or 17% of r²SCAN+rVV10's value. RPBE, without dispersion, has the same sign as r²SCAN+rVV10.", "zero_point_term_to_add_eV": {"r²SCAN+rVV10": 0.04}}, {"quantity": "reaction energy", "definition": "The energy of the path's end less that of the reactants apart. It's negative where the step releases energy. The product is the minimum in which this path ends, and may not be the lowest.", "eV": {"r²SCAN+rVV10": -2.84, "CCSD(T) on a cluster": -2.63, "HSE06-D3(BJ)": -2.86, "rev-vdW-DF2": -2.38, "RPBE": -1.85, "ωB97M-V on a cluster": -2.49}, "agreement": "The slab's 3 methods with dispersion agree on the sign, and span 0.48 eV, or 17% of r²SCAN+rVV10's value. RPBE, without dispersion, has the same sign as r²SCAN+rVV10.", "zero_point_term_to_add_eV": {"r²SCAN+rVV10": 0.07}}], "rate_constants": {"about": "log₁₀ of rates in s⁻¹ over one saddle at one site, by harmonic transition-state theory. Each takes its method's energies, and r²SCAN+rVV10's quantum vibrations of the atoms that the zero-point terms cover, with those under 50 cm⁻¹ raised to that. The spread is that of the methods with dispersion. It isn't the whole error, since tunnelling, other paths, anharmonic motion and the other atoms' entropy are left out. None is given where a barrier is too low for the theory, or from a molecule that the method binds by under 3kT. They haven't been checked against measurements, and aren't rates of growth or etching.", "tables": [{"of": "Backwards from the path's end over the saddle.", "rates": [{"celsius": 400, "log10_per_second": {"r²SCAN+rVV10": 1.7, "CCSD(T) on a cluster": 1.1, "HSE06-D3(BJ)": 1.7, "rev-vdW-DF2": 3.6, "RPBE": 3.4, "ωB97M-V on a cluster": 1.8}, "spread_in_decades": 2.5}, {"celsius": 600, "log10_per_second": {"r²SCAN+rVV10": 4.3, "CCSD(T) on a cluster": 3.8, "HSE06-D3(BJ)": 4.3, "rev-vdW-DF2": 5.7, "RPBE": 5.6, "ωB97M-V on a cluster": 4.4}, "spread_in_decades": 1.9}, {"celsius": 800, "log10_per_second": {"r²SCAN+rVV10": 5.9, "CCSD(T) on a cluster": 5.5, "HSE06-D3(BJ)": 5.9, "rev-vdW-DF2": 7.1, "RPBE": 7.0, "ωB97M-V on a cluster": 6.0}, "spread_in_decades": 1.6}, {"celsius": 1000, "log10_per_second": {"r²SCAN+rVV10": 7.0, "CCSD(T) on a cluster": 6.7, "HSE06-D3(BJ)": 7.0, "rev-vdW-DF2": 8.0, "RPBE": 7.9, "ωB97M-V on a cluster": 7.1}, "spread_in_decades": 1.3}]}]}, "notes": ["In the potential, 6 of the 9 paths that were found reached the product with no saddle.", "HSE06-D3(BJ)'s values, and those on a cluster that build on them, are less sure, since the program warned of the surface before the step (dispersion reference change)."], "states": {"about": "All of these are r²SCAN+rVV10's, unless a key names another method. An atom's number is its place in the cell, and a bonded neighbour is any atom within about 1.3 times the sum of the covalent radii, which at a saddle can be a mere contact. Energies count from the surface before the step, with any arriving gas far away. An imaginary wavenumber is from DFT's curvature along a direction that the optimiser's model gave, so its size is a lower limit. Bader's charges are left out where their basins were doubtful, and on a slab with covalent bonds between like atoms, where their signs can mislead. Löwdin's are on another scale, and are too positive by the electrons that their orbitals miss, as their mean shows. A slab's gap and edges are those of the whole thin slab at its k-points, surface states and underside included, so they aren't the material's own. Those points omit Γ, so they can overstate even the slab's gap, and serve only to compare states. Where a molecule has no bound empty level, its LUMO is a state of its box. The dipole is the whole cell's, and is positive where its positive end is on top.", "in_order": [{"state": "the surface before the step", "is": "a minimum", "bonded_neighbours_Å": {"Si11": "Si12 2.30, Si23 2.38, Si27 2.38", "Si12": "Si11 2.30, Si28 2.33, Si24 2.33"}, "loewdin_charges_e": {"Si11": -0.14, "Si12": 0.22, "mean of all atoms": 0.04}, "gap_eV": {"r²SCAN+rVV10": 1.17, "HSE06-D3(BJ)": 1.56}, "band_edges_from_the_vacuum_eV": {"r²SCAN+rVV10": {"highest_filled": -5.15, "lowest_empty": -3.97}, "HSE06-D3(BJ)": {"highest_filled": -5.33, "lowest_empty": -3.77}}, "dipole_e_Å": 0.14}, {"state": "the arriving gas", "is": "a molecule of SiCl₂", "bonded_neighbours_Å": {"Si159": "Cl160 2.08, Cl161 2.08"}, "loewdin_charges_e": {"Si159": 0.6, "mean of all atoms": 0.06}, "homo_lumo_gap_eV": {"r²SCAN+rVV10": 3.3, "HSE06-D3(BJ)": 4.12}}, {"state": "the adsorbed complex", "is": "a minimum off the path, the lowest that was found with the gas whole, which may lie at another site", "energy_eV": -1.7, "lengths_Å": {"Si159–Si11": 2.37, "Cl161–Si11": 3.63}}, {"state": "the path's start", "is": "a minimum", "energy_eV": -2.08, "lengths_Å": {"Si159–Si11": 2.44, "Si159–Si12": 3.36}, "bonded_neighbours_Å": {"Si11": "Si27 2.35, Si23 2.36, Si12 2.39, Si159 2.44", "Si12": "Cl161 2.16, Si28 2.34, Si24 2.35, Si11 2.39", "Si159": "Cl160 2.10, Cl161 2.72, Si11 2.44"}, "loewdin_charges_e": {"Si11": -0.05, "Si12": 0.35, "Si159": 0.34, "mean of all atoms": 0.04}, "gap_eV": {"r²SCAN+rVV10": 1.76, "HSE06-D3(BJ)": 2.25}, "dipole_e_Å": -0.03, "other_bonds_since_the_reactants": "Si12–Cl161 formed"}, {"state": "the saddle", "is": "a saddle", "energy_eV": -1.33, "lengths_Å": {"Si159–Si11": 2.34, "Si159–Si12": 2.6}, "imaginary_wavenumber_per_cm": 162, "bonded_neighbours_Å": {"Si11": "Si159 2.34, Si27 2.36, Si23 2.36, Si12 2.41", "Si12": "Si28 2.34, Si24 2.36, Si11 2.41, Cl161 2.69", "Si159": "Cl160 2.09, Cl161 2.21, Si11 2.34"}, "loewdin_charges_e": {"Si11": 0.0, "Si12": 0.27, "Si159": 0.41, "mean of all atoms": 0.04}, "gap_eV": {"r²SCAN+rVV10": 1.13, "HSE06-D3(BJ)": 1.56}, "dipole_e_Å": -0.16, "other_bonds_since_the_reactants": "Si12–Cl161 formed"}, {"state": "the path's end", "is": "a minimum", "energy_eV": -2.84, "lengths_Å": {"Si159–Si11": 2.31, "Si159–Si12": 2.31}, "bonded_neighbours_Å": {"Si11": "Si159 2.31, Si27 2.34, Si23 2.34, Si12 2.47", "Si12": "Si159 2.31, Si28 2.34, Si24 2.34, Si11 2.47", "Si159": "Cl160 2.05, Cl161 2.05, Si12 2.31, Si11 2.31"}, "loewdin_charges_e": {"Si11": -0.04, "Si12": -0.04, "Si159": 0.7, "mean of all atoms": 0.04}, "gap_eV": {"r²SCAN+rVV10": 1.99, "HSE06-D3(BJ)": 2.45}, "dipole_e_Å": 0.03}]}, "structures": {"about": "Positions in Å of the reacting groups and the atoms that hold them, with the vacuum along +z. The slab is periodic in its plane, so two bonded atoms may be printed a cell apart. The minima and saddles are r²SCAN+rVV10's.", "the path's start": "Si11 8.35 7.70 15.02; Si12 10.73 7.69 14.85; Si23 7.78 5.76 13.80; Si24 11.43 5.73 13.76; Si27 7.79 9.61 13.77; Si28 11.43 9.64 13.75; Si159 8.60 8.11 17.41; Cl160 8.29 6.17 18.15; Cl161 11.25 7.72 16.94", "the saddle": "Si11 8.27 7.66 15.01; Si12 10.67 7.75 14.78; Si23 7.74 5.72 13.78; Si24 11.44 5.75 13.79; Si27 7.80 9.61 13.76; Si28 11.47 9.68 13.74; Si159 9.36 8.48 16.91; Cl160 8.36 8.67 18.73; Cl161 10.69 6.75 17.28", "the path's end": "Si11 8.37 7.69 14.90; Si12 10.85 7.69 14.90; Si23 7.79 5.72 13.77; Si24 11.43 5.72 13.77; Si27 7.79 9.66 13.77; Si28 11.43 9.66 13.77; Si159 9.61 7.69 16.85; Cl160 9.61 9.36 18.05; Cl161 9.61 6.01 18.04"}, "notes_on_the_results": {"doubts": ["Another proposed path, which might be lower, came to nothing in DFT. It reacted in another way first."]}, "run_times": ["relaxations with the learned potential PET-MAD and D3(BJ) (158 atoms): 36 s on 8 vCPUs (Intel Xeon).", "search for the step's paths with the learned potential PET-MAD and D3(BJ) (161 atoms): 697 s on 16 vCPUs (Intel Xeon).", "r²SCAN+rVV10 relaxation in our DFT code, with the learned potential PET-MAD choosing the steps, 5 runs (158 to 161 atoms): 67 to 1,217 s each on 16 vCPUs (AMD EPYC, Intel Xeon).", "r²SCAN+rVV10 single point in our DFT code, with a search for lower electronic states, 8 runs (158 to 161 atoms): 171 to 614 s each on 16 vCPUs (AMD EPYC, Intel Xeon).", "r²SCAN+rVV10 relaxation of a molecule in our DFT code, with the learned potential PET-MAD choosing the steps (3 atoms): 15 s on 8 vCPUs (AMD EPYC).", "r²SCAN+rVV10 single point of a molecule in our DFT code, with a search for lower electronic states (3 atoms): 24 s on 8 vCPUs (AMD EPYC).", "r²SCAN+rVV10 search for saddles and their ends in our DFT code, with the learned potential PET-MAD choosing the steps, 3 runs (161 atoms): 720 to 1,544 s each on 16 vCPUs (AMD EPYC).", "rev-vdW-DF2 single point of a molecule in our DFT code, with a search for lower electronic states (3 atoms): 11 s on 8 vCPUs (AMD EPYC).", "RPBE single point of a molecule in our DFT code, with a search for lower electronic states (3 atoms): 6 s on 8 vCPUs (AMD EPYC).", "HSE06-D3(BJ) single point of a molecule in our DFT code, with a search for lower electronic states (3 atoms): 16 s on 8 vCPUs (AMD EPYC).", "rev-vdW-DF2 single point in our DFT code, with a search for lower electronic states (158 atoms): 67 s on 16 vCPUs (AMD EPYC).", "RPBE single point in our DFT code, with a search for lower electronic states (158 atoms): 57 s on 16 vCPUs (AMD EPYC).", "HSE06-D3(BJ) single point in our DFT code, with a search for lower electronic states (158 atoms): 22 s on one H200.", "rev-vdW-DF2 single points on 3 structures in our DFT code, with a search for lower electronic states (161 atoms): 275 s on 16 vCPUs (AMD EPYC).", "RPBE single points on 3 structures in our DFT code, with a search for lower electronic states (161 atoms): 253 s on 16 vCPUs (AMD EPYC).", "HSE06-D3(BJ) single points on 3 structures in our DFT code, with a search for lower electronic states (161 atoms): 61 s on one H200.", "r²SCAN+rVV10 force constants by finite differences in our DFT code, 4 runs (158 to 161 atoms): 352 to 969 s each on 16 vCPUs (AMD EPYC).", "r²SCAN+rVV10 force constants by finite differences in our DFT code (3 atoms): 42 s on 8 vCPUs (AMD EPYC).", "single points of a molecule or a capped cluster in HSE06-D3(BJ), ωB97M-V, r²SCAN+rVV10, in a triple-zeta basis, in our DFT code, 5 runs (3 to 24 atoms): 6 to 55 s each on 8 vCPUs (AMD EPYC, Intel Xeon).", "CCSD(T) of a molecule or a capped cluster in a triple-zeta basis, with MP2 in a quadruple-zeta one, in our DFT code, 4 runs (21 to 24 atoms): 60 to 333 s each on 32 vCPUs (AMD EPYC).", "CCSD(T) of a molecule or a capped cluster in a triple-zeta basis, with MP2 in a quadruple-zeta one, in our DFT code (3 atoms): 19 s on 8 vCPUs (Intel Xeon)."]}